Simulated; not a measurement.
{"formula": "Na3Ca2SbS6", "space_group": "C2/m", "property": "band gap", "method": {"name": "HSE06, without phonons or spin–orbit coupling, but for the values that name the coupling", "program": "dft", "known_error": "In our tests on 150 semiconductors to which it gave 1 to 4 eV, HSE06 missed the measured gap by 0.3 eV on average, and was up to about 1 eV too narrow in ionic ones."}, "notes": ["HSE06's band edges were sought on its k-mesh, at points where the ground state's bands lie at or near their edges, and where its own levels pointed to a narrower gap. So a place that symmetry doesn't fix is usually taken from those bands, and is only rough.", "The change that spin–orbit coupling makes to the gap is from HSE06 made self-consistent with it.", "Coordinates of k are in the reciprocal axes of the conventional cell."], "structure": {"cell": {"a": 6.872, "b": 11.907, "c": 6.991, "beta": 109.26}, "sites": [["Na", "2a", 0, 0, 0], ["Na", "4g", 0, 0.3375, 0], ["Ca", "4h", 0, 0.1674, 0.5], ["Sb", "2d", 0, 0.5, 0.5], ["S", "4i", 0.2718, 0, 0.7191], ["S", "8j", 0.2267, 0.3486, 0.7266]], "relaxed_in": "r²SCAN", "starting_structure": "a calculated one from the Alexandria database"}, "values": {"band_gap_eV": 1.9, "gap_type": "indirect", "valence_top_at": "near k = (0, 0.42, 0)", "conduction_bottom_at": "Γ", "least_direct_gap_eV": 1.94, "least_direct_gap_at": "Γ", "band_gap_with_spin_orbit_eV": 1.9, "gap_type_with_spin_orbit": "direct, or nearly so", "least_direct_gap_with_spin_orbit_eV": 1.9}, "ground_state": {"method": "r²SCAN", "program": "dft", "energy_above_hull_meV_per_atom": 20, "band_gap_eV": 1.31, "band_gap_with_spin_orbit_eV": 1.31, "magnetic_order": "none"}, "notes_on_the_results": {"notes": ["At their nearest, the two edges' k-points lie 0.22 Å⁻¹ apart."]}, "run_times": {"this_property": ["HSE06 single point with band energies, 2 runs (12 atoms): 15 s (18 k-points, bands at 1 k-point) and 16 s (4×4×4 k-mesh, bands at 4 k-points) on 16 vCPUs.", "HSE06+SOC single point with band energies (12 atoms, 18 k-points, bands at 1 k-point): 72 s on 16 vCPUs (Intel Xeon).", "Together these used 27 vCPU-minutes."]}}